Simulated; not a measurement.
{"material": "amorphous Si₁O₁.₂₂N₀.₅₂ on Si", "family": "amorphous insulators on silicon, germanium and other cubic channels", "design": {"channel": "Si", "host": "Si", "guest": "Si", "share": 0.2, "nitrogen": 0.3}, "what": "one periodic stack of amorphous Si₁O₁.₂₂N₀.₅₂ and Si(001), with two interfaces", "formula": "N30O71Si138", "method": "A stack is periodic, with two abrupt interfaces on Si(001), and has no native oxide, interlayer, hydrogen or fixed charge. The insulator has just enough extra anions to take the electrons of the faces' cut bonds. The insulator was melted and quenched between the faces by the learned potential PET-MAD, with every mass set to 25 u, under restraints that keep the channel whole, its back bonds free of anions, the anions apart and the film unpolarised. Then r²SCAN relaxed it for up to about eight steps at one k-point, with the channel's inner planes held, and lined up the two sides by the potentials at their atoms. The insulator's edges are medians over 6 cells of the glass alone, which PET-MAD quenched and r²SCAN relaxed. They are from PBE0 with 1/ε∞ of exact exchange, in one snapshot of PET-MAD's zero-point and 300 K vibrations. The channel's edges are HSE06's at r²SCAN's lattice, with the valence edge raised as spin–orbit coupling raises r²SCAN's. The code is our DFT code, but for the channel's lattice and spin–orbit shift and the glass's ε∞, which are VASP's.", "check_against_measurements": {"summary": "This method failed its check, against internal photoemission from one group on 12 channels and photoemission from seven groups on silicon. Between channels, a change in the insulator's conduction edge over the channel's valence edge was 0.68 eV off (root mean square), where 0.5 was allowed and predicting no change gives 0.70. A change of insulator was 0.69 eV off for electrons, against 0.64, and 0.87 for holes, against 0.92. Without silica, both were about twice as far off as predicting no change. Against internal photoemission, the conduction edges of insulators other than silica lay 0.5 eV too low on silicon, on average, and 0.5 eV too high on germanium. Barriers for holes were 0.7 eV too high on average, and Al₂O₃'s and HfO₂'s on silicon 0.9 to 2.3 eV too high. Nine of the alloy channels weren't compared, SiGe among them. The channel's gap, which the barrier for electrons subtracts, is unchecked, as are the density, the permittivity and the bonds.", "properties": {}}, "caveats": ["The potential feels no long-range field, and it sets where the ions near the interface end up, and so the interface's dipole. Melting eight pairs again in r²SCAN moved their mean barriers by up to 0.7 eV, and the standard errors leave that out.", "A stack has a gap if r²SCAN gives it over 0.3 eV at its one k-point. The others are averaged in, and the mean is unsound if they are the majority.", "By our own rule, a cell is partly crystallised if its cations' strongest Bragg peak is over half a perfect crystal's. Glassy ones have 0.15 to 0.4 of it, and some lie between.", "The hybrid's gaps of these glasses can miss those of real films by about 2 eV either way. Silica's is 9.9 eV against a measured 8.9 (Afanas'ev and Stesmans, 2000)."], "against_photoemission": "This very pair wasn't compared. In the check's SiO₂ on Si, the insulator's conduction edge over the channel's valence edge is 0.11 eV below the median of 3 series of measurements (whose values span 0.2 eV), and the barrier for holes is 1.13 eV above the median of 5 series of measurements (whose values span 0.5 eV). Nitrogen moves the valence edge, and this design may miss by another amount.", "this_stack": {"electron_barrier_ev": 3.573, "hole_barrier_ev": 1.884, "r2scan_gap_at_one_k_point_ev": 0.027}, "mean_of_all_stacks": {"electron_barrier_ev": 2.329, "hole_barrier_ev": 3.129, "percent_with_a_gap": 60.0}, "partly_crystallised": false, "strongest_bragg_peak_of_the_cations": 0.21, "mean_atom_of_the_channel_faces": {"bonds_to_insulator_anions": 1.875, "bonds_to_insulator_cations": 0.062, "bonds_along_the_face": 0.125, "share_with_under_four_bonds": 0.062}, "largest_force_left_ev_angstrom": 0.629, "quench_ps": 13.8, "structure_from_learned_potential": {"lattice_angstrom": [[10.88, 0.0, 0.0], [0.0, 10.88, 0.0], [0.0, 0.0, 33.004]], "sites_fractional": [["Si", 0.9935, 0.9958, 0.4047], ["Si", 0.2049, 0.2237, 0.4075], ["Si", 0.0096, 0.4862, 0.4173], ["Si", 0.1986, 0.6966, 0.4225], ["Si", 0.5247, 0.0144, 0.4127], ["Si", 0.7254, 0.235, 0.4138], ["Si", 0.4997, 0.5111, 0.4227], ["Si", 0.8126, 0.7867, 0.4111], ["Si", 0.1122, 0.3701, 0.3667], ["Si", 0.3696, 0.1172, 0.3744], ["Si", 0.1271, 0.8588, 0.3727], ["Si", 0.3757, 0.6352, 0.379], ["Si", 0.62, 0.3843, 0.3755], ["Si", 0.8688, 0.1322, 0.3693], ["Si", 0.6367, 0.8709, 0.3733], ["Si", 0.8933, 0.6236, 0.372], ["Si", 0.9935, 0.2467, 0.3266], ["Si", 0.2501, 0.9925, 0.3312], ["Si", 0.0028, 0.749, 0.328], ["Si", 0.2536, 0.5031, 0.3327], ["Si", 0.4961, 0.2523, 0.3328], ["Si", 0.7486, 0.9995, 0.3295], ["Si", 0.5001, 0.752, 0.3327], ["Si", 0.7522, 0.5026, 0.3327], ["Si", 0.125, 0.125, 0.2884], ["Si", 0.375, 0.375, 0.2884], ["Si", 0.125, 0.625, 0.2884], ["Si", 0.375, 0.875, 0.2884], ["Si", 0.625, 0.125, 0.2884], ["Si", 0.875, 0.375, 0.2884], ["Si", 0.625, 0.625, 0.2884], ["Si", 0.875, 0.875, 0.2884], ["Si", 0.0, 0.0, 0.2472], ["Si", 0.25, 0.25, 0.2472], ["Si", 0.0, 0.5, 0.2472], ["Si", 0.25, 0.75, 0.2472], ["Si", 0.5, 0.0, 0.2472], ["Si", 0.75, 0.25, 0.2472], ["Si", 0.5, 0.5, 0.2472], ["Si", 0.75, 0.75, 0.2472], ["Si", 0.125, 0.375, 0.206], ["Si", 0.375, 0.125, 0.206], ["Si", 0.125, 0.875, 0.206], ["Si", 0.375, 0.625, 0.206], ["Si", 0.625, 0.375, 0.206], ["Si", 0.875, 0.125, 0.206], ["Si", 0.625, 0.875, 0.206], ["Si", 0.875, 0.625, 0.206], ["Si", 0.0, 0.25, 0.1648], ["Si", 0.25, 0.0, 0.1648], ["Si", 0.0, 0.75, 0.1648], ["Si", 0.25, 0.5, 0.1648], ["Si", 0.5, 0.25, 0.1648], ["Si", 0.75, 0.0, 0.1648], ["Si", 0.5, 0.75, 0.1648], ["Si", 0.75, 0.5, 0.1648], ["Si", 0.125, 0.125, 0.1236], ["Si", 0.375, 0.375, 0.1236], ["Si", 0.125, 0.625, 0.1236], ["Si", 0.375, 0.875, 0.1236], ["Si", 0.625, 0.125, 0.1236], ["Si", 0.875, 0.375, 0.1236], ["Si", 0.625, 0.625, 0.1236], ["Si", 0.875, 0.875, 0.1236], ["Si", 0.0032, 0.9969, 0.0862], ["Si", 0.2463, 0.2533, 0.0825], ["Si", 0.9981, 0.5025, 0.0804], ["Si", 0.2496, 0.7502, 0.081], ["Si", 0.4989, 0.0022, 0.0824], ["Si", 0.7537, 0.2497, 0.0824], ["Si", 0.5036, 0.4955, 0.0845], ["Si", 0.743, 0.759, 0.081], ["Si", 0.133, 0.3861, 0.0385], ["Si", 0.3749, 0.1303, 0.0427], ["Si", 0.1187, 0.8813, 0.0421], ["Si", 0.3752, 0.6141, 0.0435], ["Si", 0.6407, 0.3869, 0.044], ["Si", 0.8887, 0.1225, 0.0446], ["Si", 0.6032, 0.9067, 0.0277], ["Si", 0.8743, 0.6374, 0.041], ["Si", 0.0636, 0.201, 0.0137], ["Si", 0.215, 0.0381, 0.0043], ["Si", 0.9789, 0.786, 0.9957], ["Si", 0.2828, 0.4809, 0.9937], ["Si", 0.4954, 0.2772, 0.0072], ["Si", 0.7871, 0.9926, 0.9991], ["Si", 0.5213, 0.7162, 0.005], ["Si", 0.7558, 0.5497, 0.9865], ["N", 0.7664, 0.6072, 0.6532], ["O", 0.1707, 0.8484, 0.8946], ["O", 0.5099, 0.9792, 0.9903], ["O", 0.8251, 0.9184, 0.8257], ["O", 0.3988, 0.2841, 0.766], ["Si", 0.762, 0.1235, 0.9165], ["Si", 0.4456, 0.8302, 0.8126], ["N", 0.4512, 0.2947, 0.6417], ["O", 0.3009, 0.2171, 0.7016], ["Si", 0.5967, 0.7787, 0.7375], ["O", 0.0945, 0.1132, 0.4293], ["O", 0.3836, 0.2293, 0.9165], ["N", 0.0436, 0.8533, 0.6955], ["Si", 0.8784, 0.0471, 0.8441], ["O", 0.2235, 0.0907, 0.8841], ["O", 0.3676, 0.0593, 0.5727], ["Si", 0.2759, 0.2333, 0.8823], ["N", 0.7665, 0.2572, 0.5354], ["Si", 0.7244, 0.2829, 0.7009], ["N", 0.5047, 0.5432, 0.6479], ["O", 0.0101, 0.9196, 0.5066], ["N", 0.297, 0.9509, 0.7159], ["O", 0.1438, 0.9198, 0.7827], ["O", 0.7559, 0.6076, 0.519], ["N", 0.8698, 0.8825, 0.9722], ["O", 0.5948, 0.3527, 0.9003], ["O", 0.3525, 0.2639, 0.8418], ["Si", 0.0271, 0.7003, 0.6834], ["Si", 0.1215, 0.9849, 0.5329], ["Si", 0.4469, 0.3266, 0.8094], ["Si", 0.2633, 0.2603, 0.7462], ["O", 0.2445, 0.4752, 0.5107], ["Si", 0.9076, 0.3228, 0.6394], ["O", 0.48, 0.781, 0.7676], ["O", 0.9536, 0.038, 0.7548], ["Si", 0.0698, 0.0514, 0.7845], ["Si", 0.9011, 0.6035, 0.907], ["O", 0.38, 0.7155, 0.8342], ["O", 0.5992, 0.4037, 0.5844], ["O", 0.1781, 0.7701, 0.4654], ["N", 0.4227, 0.9304, 0.9071], ["O", 0.2706, 0.5336, 0.8653], ["O", 0.5666, 0.9323, 0.7129], ["O", 0.0003, 0.6727, 0.5126], ["O", 0.3854, 0.4442, 0.4459], ["Si", 0.4412, 0.6367, 0.6843], ["N", 0.2377, 0.5163, 0.9491], ["O", 0.7094, 0.8042, 0.7686], ["O", 0.8118, 0.2623, 0.9097], ["Si", 0.8976, 0.6009, 0.6308], ["N", 0.1506, 0.5461, 0.4361], ["O", 0.3721, 0.4405, 0.5781], ["O", 0.6179, 0.7862, 0.4925], ["Si", 0.6838, 0.1775, 0.4999], ["N", 0.8061, 0.9732, 0.6959], ["O", 0.0001, 0.2304, 0.6174], ["O", 0.6599, 0.4135, 0.6986], ["Si", 0.1244, 0.4802, 0.6285], ["O", 0.1916, 0.3903, 0.7466], ["Si", 0.1644, 0.9499, 0.6829], ["O", 0.5566, 0.2248, 0.9663], ["O", 0.784, 0.6886, 0.4471], ["O", 0.0791, 0.7515, 0.9608], ["Si", 0.5699, 0.9446, 0.8883], ["Si", 0.5919, 0.9301, 0.4945], ["N", 0.9018, 0.8986, 0.4279], ["O", 0.5855, 0.2677, 0.8125], ["Si", 0.5305, 0.2254, 0.9178], ["N", 0.8627, 0.0222, 0.8957], ["Si", 0.5062, 0.0868, 0.5547], ["Si", 0.2689, 0.9866, 0.7659], ["N", 0.7524, 0.2681, 0.4634], ["O", 0.6786, 0.8699, 0.9153], ["Si", 0.1234, 0.1988, 0.5925], ["Si", 0.2331, 0.4465, 0.5592], ["Si", 0.2127, 0.5395, 0.7375], ["N", 0.5981, 0.1534, 0.5914], ["O", 0.7576, 0.0951, 0.9647], ["O", 0.0168, 0.0755, 0.83], ["O", 0.2407, 0.5867, 0.7848], ["O", 0.6389, 0.0276, 0.7868], ["Si", 0.8314, 0.8794, 0.919], ["Si", 0.4259, 0.9252, 0.6862], ["Si", 0.4157, 0.9131, 0.9592], ["Si", 0.7347, 0.3896, 0.9133], ["N", 0.5834, 0.6536, 0.7099], ["O", 0.919, 0.4429, 0.527], ["Si", 0.897, 0.5878, 0.5358], ["Si", 0.9528, 0.9841, 0.7072], ["N", 0.1495, 0.5466, 0.585], ["Si", 0.8727, 0.3315, 0.4952], ["Si", 0.5332, 0.1626, 0.6381], ["O", 0.6289, 0.6293, 0.9859], ["Si", 0.4775, 0.427, 0.6123], ["N", 0.2037, 0.2917, 0.4555], ["O", 0.581, 0.5682, 0.4601], ["O", 0.7315, 0.4222, 0.9616], ["N", 0.9719, 0.4632, 0.6389], ["N", 0.6121, 0.1007, 0.8981], ["Si", 0.6897, 0.2846, 0.5785], ["Si", 0.1857, 0.489, 0.903], ["Si", 0.3311, 0.5762, 0.8232], ["O", 0.0941, 0.0634, 0.573], ["Si", 0.1106, 0.1836, 0.4765], ["O", 0.9847, 0.2251, 0.4966], ["Si", 0.6917, 0.9006, 0.8061], ["O", 0.7932, 0.1598, 0.8262], ["O", 0.4939, 0.9605, 0.4579], ["N", 0.9149, 0.7631, 0.8984], ["O", 0.1731, 0.3363, 0.8938], ["Si", 0.2976, 0.2835, 0.6573], ["N", 0.0565, 0.5868, 0.8985], ["O", 0.4297, 0.7676, 0.9693], ["N", 0.235, 0.1725, 0.627], ["O", 0.8046, 0.5008, 0.8888], ["O", 0.4425, 0.4752, 0.815], ["N", 0.2235, 0.4132, 0.6574], ["O", 0.0709, 0.0682, 0.6887], ["O", 0.342, 0.576, 0.7141], ["O", 0.7763, 0.3084, 0.6178], ["Si", 0.6825, 0.6592, 0.4805], ["Si", 0.0725, 0.7447, 0.9108], ["Si", 0.6822, 0.1712, 0.7924], ["O", 0.7054, 0.0287, 0.4916], ["O", 0.6427, 0.162, 0.6748], ["O", 0.4144, 0.7822, 0.6726], ["O", 0.39, 0.3766, 0.9966], ["O", 0.1859, 0.0847, 0.5027], ["N", 0.5752, 0.8731, 0.8408], ["Si", 0.6897, 0.0508, 0.7109], ["N", 0.2003, 0.134, 0.7711], ["O", 0.1863, 0.8491, 0.5397], ["Si", 0.3148, 0.0439, 0.6187], ["O", 0.3692, 0.9548, 0.8014], ["N", 0.2684, 0.9753, 0.96], ["Si", 0.647, 0.5512, 0.6744], ["O", 0.8948, 0.6326, 0.5825], ["O", 0.8654, 0.2819, 0.6858], ["Si", 0.0892, 0.7882, 0.5051], ["O", 0.8598, 0.6085, 0.9554], ["N", 0.706, 0.1884, 0.7418], ["O", 0.1701, 0.3042, 0.5612], ["O", 0.2312, 0.9315, 0.6383], ["Si", 0.2625, 0.9645, 0.907], ["O", 0.538, 0.9487, 0.5397], ["N", 0.0974, 0.6095, 0.7142], ["O", 0.5355, 0.1757, 0.5152], ["N", 0.4453, 0.0344, 0.6494], ["O", 0.9309, 0.4147, 0.4513], ["Si", 0.2454, 0.4427, 0.4633], ["O", 0.6144, 0.1328, 0.4192]]}, "structure_after_r2scan": {"lattice_angstrom": [[10.88, 0.0, 0.0], [0.0, 10.88, 0.0], [0.0, 0.0, 33.004]], "sites_fractional": [["Si", 0.9947, 0.0025, 0.4031], ["Si", 0.2043, 0.2283, 0.4072], ["Si", 0.0082, 0.4877, 0.416], ["Si", 0.1961, 0.7017, 0.4214], ["Si", 0.5224, 0.0177, 0.411], ["Si", 0.7229, 0.2391, 0.4124], ["Si", 0.4939, 0.5126, 0.4222], ["Si", 0.8103, 0.787, 0.4088], ["Si", 0.1132, 0.3738, 0.3655], ["Si", 0.3664, 0.1201, 0.3735], ["Si", 0.1272, 0.859, 0.3721], ["Si", 0.3734, 0.6369, 0.3783], ["Si", 0.6151, 0.3874, 0.3751], ["Si", 0.8673, 0.1376, 0.3685], ["Si", 0.6342, 0.8723, 0.3721], ["Si", 0.8928, 0.621, 0.3701], ["Si", 0.9953, 0.248, 0.3263], ["Si", 0.249, 0.9926, 0.3308], ["Si", 0.0024, 0.7497, 0.328], ["Si", 0.2548, 0.5049, 0.3322], ["Si", 0.4963, 0.2524, 0.3324], ["Si", 0.7498, 0.0007, 0.3296], ["Si", 0.4996, 0.7513, 0.3321], ["Si", 0.7497, 0.502, 0.3321], ["Si", 0.125, 0.125, 0.2884], ["Si", 0.375, 0.375, 0.2884], ["Si", 0.125, 0.625, 0.2884], ["Si", 0.375, 0.875, 0.2884], ["Si", 0.625, 0.125, 0.2884], ["Si", 0.875, 0.375, 0.2884], ["Si", 0.625, 0.625, 0.2884], ["Si", 0.875, 0.875, 0.2884], ["Si", 0.0, 0.0, 0.2472], ["Si", 0.25, 0.25, 0.2472], ["Si", 0.0, 0.5, 0.2472], ["Si", 0.25, 0.75, 0.2472], ["Si", 0.5, 0.0, 0.2472], ["Si", 0.75, 0.25, 0.2472], ["Si", 0.5, 0.5, 0.2472], ["Si", 0.75, 0.75, 0.2472], ["Si", 0.125, 0.375, 0.206], ["Si", 0.375, 0.125, 0.206], ["Si", 0.125, 0.875, 0.206], ["Si", 0.375, 0.625, 0.206], ["Si", 0.625, 0.375, 0.206], ["Si", 0.875, 0.125, 0.206], ["Si", 0.625, 0.875, 0.206], ["Si", 0.875, 0.625, 0.206], ["Si", 0.0, 0.25, 0.1648], ["Si", 0.25, 0.0, 0.1648], ["Si", 0.0, 0.75, 0.1648], ["Si", 0.25, 0.5, 0.1648], ["Si", 0.5, 0.25, 0.1648], ["Si", 0.75, 0.0, 0.1648], ["Si", 0.5, 0.75, 0.1648], ["Si", 0.75, 0.5, 0.1648], ["Si", 0.125, 0.125, 0.1236], ["Si", 0.375, 0.375, 0.1236], ["Si", 0.125, 0.625, 0.1236], ["Si", 0.375, 0.875, 0.1236], ["Si", 0.625, 0.125, 0.1236], ["Si", 0.875, 0.375, 0.1236], ["Si", 0.625, 0.625, 0.1236], ["Si", 0.875, 0.875, 0.1236], ["Si", 0.003, 0.9972, 0.0852], ["Si", 0.2472, 0.2526, 0.0822], ["Si", 0.9985, 0.5006, 0.0798], ["Si", 0.2475, 0.751, 0.0804], ["Si", 0.4999, 0.0006, 0.0813], ["Si", 0.755, 0.2485, 0.0824], ["Si", 0.4991, 0.5006, 0.0836], ["Si", 0.7473, 0.7531, 0.0813], ["Si", 0.1307, 0.3825, 0.037], ["Si", 0.3725, 0.1283, 0.0416], ["Si", 0.1155, 0.8793, 0.0404], ["Si", 0.3692, 0.6157, 0.0412], ["Si", 0.6293, 0.377, 0.0452], ["Si", 0.883, 0.1191, 0.043], ["Si", 0.595, 0.9077, 0.0237], ["Si", 0.8748, 0.6331, 0.039], ["Si", 0.0618, 0.1947, 0.0145], ["Si", 0.2143, 0.0338, 0.003], ["Si", 0.9723, 0.7849, 0.9939], ["Si", 0.2787, 0.4813, 0.9911], ["Si", 0.4874, 0.2756, 0.0048], ["Si", 0.7801, 0.9898, 0.9971], ["Si", 0.5166, 0.7152, 0.0024], ["Si", 0.7527, 0.5498, 0.985], ["N", 0.7617, 0.6118, 0.649], ["O", 0.1629, 0.849, 0.892], ["O", 0.5039, 0.9781, 0.9865], ["O", 0.8203, 0.9192, 0.822], ["O", 0.3932, 0.2843, 0.763], ["Si", 0.7558, 0.1219, 0.9147], ["Si", 0.4393, 0.8305, 0.8091], ["N", 0.4513, 0.2925, 0.6399], ["O", 0.2966, 0.2114, 0.6993], ["Si", 0.5904, 0.7787, 0.7347], ["O", 0.0931, 0.1181, 0.4276], ["O", 0.3792, 0.2317, 0.9128], ["N", 0.0367, 0.8532, 0.6923], ["Si", 0.8718, 0.0457, 0.8424], ["O", 0.216, 0.0914, 0.882], ["O", 0.3666, 0.0546, 0.5705], ["Si", 0.2677, 0.2343, 0.8802], ["N", 0.7637, 0.259, 0.5341], ["Si", 0.7207, 0.2866, 0.6992], ["N", 0.5023, 0.5452, 0.644], ["O", 0.0043, 0.9249, 0.5035], ["N", 0.2888, 0.9497, 0.7129], ["O", 0.137, 0.9197, 0.7805], ["O", 0.7512, 0.6184, 0.5175], ["N", 0.8612, 0.8791, 0.9701], ["O", 0.591, 0.3537, 0.8991], ["O", 0.3375, 0.2642, 0.8382], ["Si", 0.0259, 0.7042, 0.6772], ["Si", 0.114, 0.9898, 0.5311], ["Si", 0.4357, 0.3262, 0.8072], ["Si", 0.2577, 0.2587, 0.7435], ["O", 0.2316, 0.4823, 0.5119], ["Si", 0.9045, 0.3237, 0.6389], ["O", 0.474, 0.7755, 0.7649], ["O", 0.9497, 0.0405, 0.7528], ["Si", 0.0645, 0.0523, 0.7831], ["Si", 0.8937, 0.6043, 0.9052], ["O", 0.3715, 0.7165, 0.8306], ["O", 0.5942, 0.4005, 0.5815], ["O", 0.1715, 0.7767, 0.4635], ["N", 0.4156, 0.9295, 0.9034], ["O", 0.2558, 0.535, 0.8608], ["O", 0.5582, 0.9271, 0.7113], ["O", 0.9959, 0.6764, 0.5102], ["O", 0.3796, 0.4497, 0.4467], ["Si", 0.4391, 0.6383, 0.6804], ["N", 0.2375, 0.518, 0.9458], ["O", 0.7043, 0.8008, 0.7655], ["O", 0.8068, 0.2605, 0.9079], ["Si", 0.8956, 0.6036, 0.6291], ["N", 0.1471, 0.5513, 0.4346], ["O", 0.3666, 0.4358, 0.5766], ["O", 0.6156, 0.7934, 0.4852], ["Si", 0.6806, 0.18, 0.4992], ["N", 0.7983, 0.9771, 0.6956], ["O", 0.9953, 0.229, 0.6176], ["O", 0.658, 0.4169, 0.6943], ["Si", 0.1234, 0.4948, 0.6357], ["O", 0.187, 0.3899, 0.7416], ["Si", 0.1578, 0.9515, 0.6802], ["O", 0.5502, 0.2232, 0.9641], ["O", 0.7846, 0.6875, 0.4444], ["O", 0.0724, 0.7538, 0.9585], ["Si", 0.5634, 0.9462, 0.8852], ["Si", 0.5898, 0.9357, 0.4921], ["N", 0.8998, 0.9011, 0.4226], ["O", 0.573, 0.2627, 0.8115], ["Si", 0.5254, 0.226, 0.9157], ["N", 0.8553, 0.0198, 0.8935], ["Si", 0.5063, 0.0845, 0.5544], ["Si", 0.2612, 0.9866, 0.763], ["N", 0.7458, 0.2715, 0.462], ["O", 0.6708, 0.8681, 0.9113], ["Si", 0.1171, 0.2028, 0.592], ["Si", 0.2253, 0.4501, 0.5612], ["Si", 0.2136, 0.5374, 0.7322], ["N", 0.5983, 0.1506, 0.5909], ["O", 0.7521, 0.0929, 0.9627], ["O", 0.0093, 0.0777, 0.8281], ["O", 0.2328, 0.5878, 0.7796], ["O", 0.6471, 0.0267, 0.7765], ["Si", 0.8232, 0.8772, 0.917], ["Si", 0.4207, 0.9234, 0.6845], ["Si", 0.4106, 0.9097, 0.9557], ["Si", 0.7309, 0.388, 0.9127], ["N", 0.5799, 0.6567, 0.7055], ["O", 0.9114, 0.4491, 0.5233], ["Si", 0.8915, 0.593, 0.5339], ["Si", 0.9459, 0.9856, 0.7057], ["N", 0.1584, 0.5561, 0.591], ["Si", 0.8656, 0.333, 0.494], ["Si", 0.533, 0.1598, 0.6381], ["O", 0.6211, 0.622, 0.9847], ["Si", 0.4746, 0.4251, 0.6106], ["N", 0.1987, 0.2979, 0.4547], ["O", 0.581, 0.5708, 0.4575], ["O", 0.7314, 0.4195, 0.9612], ["N", 0.9693, 0.4642, 0.6364], ["N", 0.606, 0.1013, 0.8955], ["Si", 0.6872, 0.283, 0.5779], ["Si", 0.1787, 0.4903, 0.9007], ["Si", 0.3204, 0.5777, 0.8195], ["O", 0.0847, 0.0707, 0.5702], ["Si", 0.1072, 0.1891, 0.476], ["O", 0.9787, 0.2278, 0.494], ["Si", 0.6884, 0.9, 0.8019], ["O", 0.783, 0.1569, 0.8251], ["O", 0.4888, 0.9698, 0.4563], ["N", 0.9078, 0.7629, 0.8954], ["O", 0.1654, 0.3373, 0.8917], ["Si", 0.2992, 0.2791, 0.6556], ["N", 0.0488, 0.5871, 0.8968], ["O", 0.4289, 0.7644, 0.9651], ["N", 0.2347, 0.1738, 0.6235], ["O", 0.7989, 0.4991, 0.8875], ["O", 0.4314, 0.4754, 0.8118], ["N", 0.2267, 0.4097, 0.6562], ["O", 0.0628, 0.0681, 0.6855], ["O", 0.3434, 0.5735, 0.7104], ["O", 0.7738, 0.3109, 0.6165], ["Si", 0.6805, 0.664, 0.4779], ["Si", 0.065, 0.7452, 0.9087], ["Si", 0.6766, 0.1754, 0.7909], ["O", 0.7036, 0.0332, 0.4878], ["O", 0.6378, 0.1617, 0.676], ["O", 0.4059, 0.7823, 0.6687], ["O", 0.3877, 0.3781, 0.9924], ["O", 0.1822, 0.0871, 0.5006], ["N", 0.5692, 0.8821, 0.8358], ["Si", 0.6879, 0.0542, 0.7163], ["N", 0.1935, 0.1338, 0.7681], ["O", 0.1788, 0.8541, 0.5381], ["Si", 0.312, 0.0427, 0.6167], ["O", 0.3654, 0.9557, 0.797], ["N", 0.2647, 0.9744, 0.9574], ["Si", 0.6441, 0.5541, 0.671], ["O", 0.8978, 0.6339, 0.5804], ["O", 0.8625, 0.284, 0.6849], ["Si", 0.0834, 0.7935, 0.5037], ["O", 0.8493, 0.6134, 0.9528], ["N", 0.706, 0.2015, 0.7416], ["O", 0.1551, 0.3127, 0.5607], ["O", 0.2222, 0.9339, 0.6351], ["Si", 0.2554, 0.9645, 0.9047], ["O", 0.5415, 0.948, 0.5379], ["N", 0.1051, 0.5988, 0.7007], ["O", 0.5334, 0.1744, 0.5146], ["N", 0.4412, 0.0328, 0.6476], ["O", 0.9249, 0.4152, 0.448], ["Si", 0.2392, 0.4492, 0.4645], ["O", 0.6157, 0.133, 0.4143]]}, "definitions": "The barrier for holes is the channel's valence edge less the insulator's, and that for electrons is the insulator's conduction edge less the channel's. By our own rule, the glass's valence edge passes over one filled level for every 20 anions, which in oxides usually puts it 0.2 to 0.7 eV under the highest, and with nitrogen can put it further. Its conduction edge passes over up to as many empty levels that are spread over fewer than ten atoms.", "run_times": ["r²SCAN and HSE06 on the channel's crystal in our DFT code (8 atoms): 26 s on 16 vCPUs (Intel Xeon).", "melt, quench and vibrations of the glass with PET-MAD, 6 runs (118 atoms): 2,823 to 2,901 s each on 4 vCPUs (AMD EPYC).", "r²SCAN relaxation of the glass in our DFT code, 6 runs (118 atoms): 81 to 374 s each on 16 vCPUs (AMD EPYC, Intel Xeon).", "levels of the glass in our DFT code, once with HSE06 and twice with dielectric-dependent PBE0, 6 runs (118 atoms): 159 to 203 s each on 16 vCPUs (AMD EPYC).", "melt and quench of the insulator on the channel with PET-MAD, 10 runs (239 atoms): 878 to 1,660 s each on 16 vCPUs (AMD EPYC).", "r²SCAN relaxation of the stack in our DFT code, 10 runs (239 atoms): 88 to 274 s each on 16 vCPUs (AMD EPYC, Intel Xeon)."]}